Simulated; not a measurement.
{"formula": "VRhPdAu", "space_group": "P4mm", "property": "relaxed structure and formation energy", "method": {"name": "r²SCAN", "program": "dft", "known_error": "On magnetic metals in our tests, it missed measured formation enthalpies by 0.08 eV per atom and volumes by 2% on average. Its competing phases and elements may have used any of our builds. Put on one zero, their energies agreed within 0.13 meV per atom in nine of ten, but about one magnetic run in fifty ended in another state."}, "notes": ["A learned potential took the relaxation's first steps, and DFT finished it. No distortion of lower symmetry was looked for, except any that an order of spins or orbitals brings, so the crystal may be unstable against one.", "The values with spin–orbit coupling rest on a further run, with no atom moved and the spins started along c. All the others leave it out.", "The hull is built from a list of measured and predicted phases of these elements, in the same method. Most of those were relaxed by a learned potential and then loosely by DFT, which in a few left the potential's cell as it was.", "In our tests the cohesive energies of 22 transition metals missed by 0.4 eV per atom on average, and a compound carries its elements' errors in proportion.", "The states at the Fermi level are averaged over about 0.1 eV.", "The formation energy is relative to bcc V, fcc Rh, fcc Pd (ferromagnetic in r²SCAN, unlike the real metal; the moments lower that metal by about 10 meV per Pd atom) and fcc Au.", "Our list of phases has no other structure of this formula, so none was compared.", "r²SCAN can give a metal moments that are too large, or that the real one lacks, and can choose the wrong order."], "caution": "Some of these results are doubtful; see the notes after them.", "values": {"formation_energy_eV_per_atom": -0.243, "energy_above_hull_meV_per_atom": 48, "cohesive_energy_eV_per_atom": 4.65, "band_gap_eV": 0.0, "states_at_fermi_level_per_eV_per_atom": 0.67, "unenhanced_sommerfeld_coefficient_mJ_per_K2_per_mol_of_atoms": 1.58, "density_g_per_cm3": 12.67, "volume_Å3_per_atom": 14.98, "magnetic_order": "antiferromagnetic", "kind_of_order_is_decided_in_this_method": false, "net_moment_μB_per_formula_unit": 0.0, "formation_energy_with_spin_orbit_eV_per_atom": -0.246, "band_gap_with_spin_orbit_eV": 0.0, "states_at_fermi_level_with_spin_orbit_per_eV_per_atom": 0.67, "dimensions_of_bonding": 3, "is_polar": true, "nearest_neighbours_Å": {"V–Rh": 2.53, "V–Pd": 2.7, "Au–Au": 2.79}, "neighbours": {"V": "4 Rh at 2.53 Å, 4 Pd at 2.70 Å and 4 V at 2.79 Å [cuboctahedron]", "Rh": "4 V at 2.53 Å, 4 Rh at 2.79 Å and 4 Au at 2.91 Å [cuboctahedron]", "Pd": "4 V at 2.70 Å, 4 Pd at 2.79 Å and 4 Au at 2.90 Å [cuboctahedron]", "Au": "4 Au at 2.79 Å, 4 Pd at 2.90 Å and 4 Rh at 2.91 Å [cuboctahedron]"}, "shortest_distances_of_other_pairs_Å": {"Rh–Pd": 3.42, "V–Au": 3.72}, "lowest_mixture_of_other_formulas": [{"formula": "VPd3Au2", "space_group": "Cmmm", "share_of_atoms": 0.417, "formation_energy_eV_per_atom": -0.213, "structure_is_from": "Alexandria"}, {"formula": "VRh", "space_group": "Cmmm", "share_of_atoms": 0.292, "formation_energy_eV_per_atom": -0.442, "structure_is_from": "the Materials Project"}, {"formula": "Pd3Au8", "space_group": "C2/m", "share_of_atoms": 0.153, "formation_energy_eV_per_atom": -0.099, "structure_is_from": "Alexandria"}, {"formula": "VRh3", "space_group": "P6_3/mmc", "share_of_atoms": 0.139, "formation_energy_eV_per_atom": -0.424, "structure_is_from": "the Materials Project"}], "energy_above_that_mixture_meV_per_atom": 48}, "structure": {"cell": {"a": 2.794, "c": 7.676}, "sites": [["V", "1a", 0, 0, 0], ["Rh", "1b", 0.5, 0.5, 0.2061], ["Pd", "1b", 0.5, 0.5, 0.7611], ["Au", "1a", 0, 0, 0.4851]], "relaxed_in": "r²SCAN", "before_relaxation": {"source": "a calculated one from the Alexandria database", "space_group": "P4mm", "cell": {"a": 2.806, "c": 7.749}, "sites": [["V", "1a", 0, 0, 0], ["Rh", "1b", 0.5, 0.5, 0.2103], ["Pd", "1b", 0.5, 0.5, 0.7655], ["Au", "1a", 0, 0, 0.4886]]}}, "notes_on_the_results": {"notes": ["The VRh₃ in the mixture lies 9 meV per atom below a measured form, which is in space group Pm-3m (COD 1523066).", "The magnetic order is undecided, since the lowest states are too close to rank with confidence."]}, "run_times": {"relaxation_and_ground_state": ["The learned potential PET-OMat, first guess at the structure, which DFT may not use (4 atoms): 16 s on 4 vCPUs (AMD EPYC).", "r²SCAN single point, 16 runs: from 6 s (4 atoms, 486 k-points, light settings) to 76 s (8 atoms, 810 k-points, spin-polarised) on 4 vCPUs (AMD EPYC), summing to 6.1 min.", "r²SCAN single point, 5 runs (spin-polarised): from 18 s (16 atoms, 150 k-points, light settings) to 1.7 min (16 atoms, 864 k-points) on 16 vCPUs (AMD EPYC), summing to 3.4 min.", "r²SCAN relaxation (4 atoms, 588 k-points, spin-polarised, 7 steps): 19 s on 4 vCPUs (AMD EPYC).", "r²SCAN relaxation, 4 runs (spin-polarised): from 22 s (4 atoms, 3,468 k-points, 5 steps) to 48 s (16 atoms, 168 k-points, 5 steps) on 16 vCPUs (AMD EPYC), summing to 2.1 min.", "r²SCAN relaxation (8 atoms, 300 k-points, spin-polarised, 7 steps): 79 s on 16 vCPUs (AMD EPYC).", "r²SCAN single point with band energies (8 atoms, 1,728 k-points, bands at 198 k-points, spin-polarised): 31 s on 16 vCPUs (AMD EPYC).", "r²SCAN single point with density of states (8 atoms, 162 k-points, 1,296-point k-mesh for the density of states, spin-polarised): 15 s on 16 vCPUs (AMD EPYC).", "r²SCAN+SOC single point with density of states (8 atoms, 162 k-points, 1,296-point k-mesh for the density of states): 33 s on 16 vCPUs (AMD EPYC).", "Together these used 2.6 vCPU-hours."]}}